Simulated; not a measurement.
{"formula": "NbMnB4", "space_group": "P6/mmm", "property": "relaxed structure and formation energy", "method": {"name": "r²SCAN", "program": "dft", "known_error": "On magnetic metals in our tests, it missed measured formation enthalpies by 0.08 eV per atom and volumes by 2% on average. Its competing phases and elements may have used any of our builds. Put on one zero, their energies agreed within 0.13 meV per atom in nine of ten, but about one magnetic run in fifty ended in another state."}, "notes": ["A learned potential took the relaxation's first steps, and DFT finished it. No distortion of lower symmetry was looked for, except any that an order of spins or orbitals brings, so the crystal may be unstable against one.", "The hull is built from a list of measured and predicted phases of these elements, in the same method. Most of those were relaxed by a learned potential and then loosely by DFT, which in a few left the potential's cell as it was.", "In our tests the cohesive energies of 22 transition metals missed by 0.4 eV per atom on average, and a compound carries its elements' errors in proportion.", "The states at the Fermi level are averaged over about 0.1 eV.", "The formation energy is relative to bcc Nb, antiferromagnetic δ-Mn (lower in r²SCAN than its usual form) and α-rhombohedral B.", "Our list of phases has no other structure of this formula, so none was compared.", "r²SCAN can give a metal moments that are too large, or that the real one lacks, and can choose the wrong order."], "structure": {"cell": {"a": 3.038, "c": 6.442}, "sites": [["Nb", "1a", 0, 0, 0], ["Mn", "1b", 0, 0, 0.5], ["B", "4h", "1/3", "2/3", 0.2634]], "relaxed_in": "r²SCAN", "before_relaxation": {"source": "a calculated one from the Open Quantum Materials Database", "space_group": "P6/mmm", "cell": {"a": 3.053, "c": 6.313}, "sites": [["Nb", "1a", 0, 0, 0], ["Mn", "1b", 0, 0, 0.5], ["B", "4h", "1/3", "2/3", 0.2677]]}}, "values": {"formation_energy_eV_per_atom": -0.539, "energy_above_hull_meV_per_atom": 32, "cohesive_energy_eV_per_atom": 6.28, "band_gap_eV": 0.0, "states_at_fermi_level_per_eV_per_atom": 0.28, "unenhanced_sommerfeld_coefficient_mJ_per_K2_per_mol_of_atoms": 0.66, "density_g_per_cm3": 6.16, "volume_Å3_per_atom": 8.58, "magnetic_order": "ferromagnetic", "kind_of_order_is_decided_in_this_method": true, "net_moment_μB_per_formula_unit": 2.8, "dimensions_of_bonding": 3, "is_polar": false, "nearest_neighbours_Å": {"B–B": 1.75, "Mn–B": 2.32, "Nb–B": 2.44}, "neighbours": {"Nb": "12 B at 2.44 Å, 6 Nb at 3.04 Å and 2 Mn at 3.22 Å", "Mn": "12 B at 2.32 Å, 6 Mn at 3.04 Å and 2 Nb at 3.22 Å", "B": "3 B at 1.75 Å, 3 Mn at 2.32 Å and 3 Nb at 2.44 Å"}, "lowest_mixture_of_other_formulas": [{"formula": "Nb5B12", "space_group": "R-3m", "share_of_atoms": 0.567, "formation_energy_eV_per_atom": -0.719, "structure_is_from": "our own calculations"}, {"formula": "MnB", "space_group": "Pnma", "share_of_atoms": 0.267, "formation_energy_eV_per_atom": -0.468, "structure_is_from": "the Materials Project"}, {"formula": "MnB4", "space_group": "Pnnm", "share_of_atoms": 0.167, "formation_energy_eV_per_atom": -0.236, "structure_is_from": "the Materials Project"}], "energy_above_that_mixture_meV_per_atom": 32}, "run_times": {"relaxation_and_ground_state": ["The learned potential PET-OMat, first guess at the structure, which DFT may not use (6 atoms): 8 s on 4 vCPUs (Intel Xeon).", "r²SCAN single point, 7 runs: from 5 s (6 atoms, 1,014 k-points, light settings) to 13 s (6 atoms, 2,048 k-points, spin-polarised) on 4 vCPUs (AMD EPYC), summing to 59 s.", "r²SCAN single point, 5 runs (spin-polarised): from 7 s (12 atoms, 588 k-points, light settings) to 16 s (24 atoms, 288 k-points, light settings) on 16 vCPUs (AMD EPYC), summing to 57 s.", "r²SCAN relaxation (6 atoms, 864 k-points, spin-polarised, 6 steps): 15 s on 4 vCPUs (AMD EPYC).", "r²SCAN relaxation, 3 runs (12 atoms, spin-polarised): from 10 s (432 k-points, 7 steps) to 15 s (360 k-points, 7 steps) on 16 vCPUs (AMD EPYC), summing to 39 s.", "r²SCAN single point with band energies (6 atoms, 2,048 k-points, bands at 320 k-points, spin-polarised): 4 s on 16 vCPUs (AMD EPYC).", "Together these used 32 vCPU-minutes."]}}